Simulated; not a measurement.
{"formula": "Sr2ScO3Cl", "space_group": "P4/nmm", "property": "effective masses", "method": {"name": "r²SCAN without spin–orbit coupling or phonons, as the bare bands' conductivity masses, averaged over each edge's carriers at 300 K", "program": "The DFT code and BoltzTraP2 26.3.1", "known_error": "In our tests against HSE06 with spin–orbit coupling, r²SCAN's mean masses were 8% off for the electrons of 12 semiconductors and 13% off for the holes of nine, which were mostly too light."}, "notes": ["A carrier's mass is the harmonic mean over directions.", "The distance to the next band is the least at one k-point, among the states within 0.1 eV of the edge.", "Values are capped at 50 mₑ. A heavier mass is only rough, and the interpolation's noise can make it far too light.", "The remaining notes are on the crystal's structure and ground state.", "The gap in r²SCAN is typically 20 to 30% too narrow, by our tests."], "caution": "Some of these results are doubtful; see the notes after them.", "structure": {"origin_choice": 2, "cell": {"a": 4.08, "c": 14.119}, "sites": [["Sr", "2c", 0.25, 0.25, 0.0958], ["Sr", "2c", 0.25, 0.25, 0.3474], ["Sc", "2c", 0.25, 0.25, 0.7863], ["O", "2c", 0.25, 0.25, 0.926], ["O", "4f", 0.75, 0.25, 0.2366], ["Cl", "2c", 0.25, 0.25, 0.5753]], "relaxed_in": "r²SCAN", "starting_structure": "a calculated one from the Open Quantum Materials Database"}, "values": {"electron_mass_mₑ": 0.6, "electron_masses_by_direction_mₑ": {"in the ab plane": 0.44, "along c": 2.4}, "electron_density_of_states_mass_mₑ": 0.68, "effective_density_of_conduction_states_at_300_K_per_cm3": 1.4e+19, "conduction_bottom_at": "Γ", "distance_to_the_next_conduction_band_eV": 0.07, "hole_mass_mₑ": 1.8, "hole_masses_by_direction_mₑ": {"in the ab plane": 1.2, "along c": "over 50"}, "hole_density_of_states_mass_mₑ": 3.7, "effective_density_of_valence_states_at_300_K_per_cm3": 1.8e+20, "valence_top_at": "A", "distance_to_the_next_valence_band_eV": 0.0}, "ground_state": {"method": "r²SCAN", "program": "dft", "energy_above_hull_meV_per_atom": 0, "magnetic_order": "none"}, "notes_on_the_results": {"notes": ["Holes, whose edge lies at A: 1.18 mₑ in the ab plane and over 67000 along c, with a harmonic mean of 1.76. Their density-of-states mass, with all bands and valleys, is 3.67 mₑ. Two bands meet at the edge.", "HSE06 puts the valence top at M, so the holes' masses may differ from these."]}, "run_times": {"this_property": ["r²SCAN single point with band energies, 3 runs (14 atoms, 36 k-points): from 7 s (bands at 1 k-point) to 12 s (bands at 35 k-points) on 4 vCPUs (AMD EPYC), summing to 31 s.", "r²SCAN single point with band energies, 4 runs (14 atoms, 36 k-points): from 7 s (bands at 94 k-points) to 18 s (bands at 320 k-points) on 16 vCPUs (AMD EPYC), summing to 48 s.", "BoltzTraP2, band interpolation and Boltzmann transport (14 atoms, 8 bands, 234 irreducible k-points): 6 s on 4 vCPUs (AMD EPYC).", "Together these used 15 vCPU-minutes."]}}